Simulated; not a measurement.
{"title": "SiH₃Cl(g) → SiH₂Cl* + H*, at an adatom and the nearest rest atom (bare Ge and bare Ge) on Ge(111)-2×2 with adatoms", "sort": "dissociative adsorption", "process": "epitaxy on Ge from the vapour, or its doping, pretreatment or contamination", "equation": "SiH₃Cl(g) → SiH₂Cl* + H*", "surface": "Ge(111)-2×2 with adatoms: one adatom over a second-layer atom (the T4 site) and one rest atom in each 2×2 unit, as a model of the clean face's larger reconstruction. It is clean. The site is an adatom and the nearest rest atom (Ge and Ge), which are bare. In the equation, * marks a group on the surface.", "molecules": ["chlorosilane"], "series": [{"series": "dissociative adsorption, as the reaction changes (crystal: Ge; face: (111)-2×2 with adatoms; cover of the other sites: none; at an adatom and the nearest rest atom (bare Ge and bare Ge))", "what_changes": "the reaction", "here": "SiH₃Cl(g) → SiH₂Cl* + H*"}, {"series": "dissociative adsorption, as the crystal changes (reaction: SiH₃Cl(g) → SiH₂Cl* + H*; face: (111)-2×2 with adatoms; cover of the other sites: none; site: an adatom and the nearest rest atom)", "what_changes": "the crystal", "here": "Ge, at an adatom and the nearest rest atom (bare Ge and bare Ge)"}, {"series": "dissociative adsorption, as the face changes (reaction: SiH₃Cl(g) → SiH₂Cl* + H*; crystal: Ge; cover of the other sites: none)", "what_changes": "the face", "here": "(111)-2×2 with adatoms, at an adatom and the nearest rest atom (bare Ge and bare Ge)"}], "method": {"slab": "The slab has 8 atomic layers, and was built at the bulk's r²SCAN+rVV10 lattice constants. Its lowest two layers are held, as is the underside's ending of H. The top's reconstruction and cover were chosen, and weren't tested against others. For this record DFT relaxed all but the 36 held atoms of the slab's 111 (Ge₉₉H₁₂), in a periodic cell of 13.86 by 13.86 Å at 60° (1.66 nm²) that is 30 Å high.", "dft": "Plane-wave PAW DFT in our DFT code, with a cutoff of 510 eV (around which the plane waves fade out), a 2×2 mesh of k-points shifted from Γ by 0.5 and 0.5 of a step, Gaussian smearing of 0.02 eV and a dipole correction. Each gas is one molecule in a box, at the same cutoff. Structures were converged on r²SCAN+rVV10's own forces, to 0.03 eV/Å unless a doubt says otherwise, by our optimiser, in which a learned potential only chooses the next point. Each energy is then a single point with a search for lower electronic states, magnetic ones included. The values in HSE06-D3(BJ), rev-vdW-DF2 and RPBE are such single points on r²SCAN+rVV10's structures, and not those methods' own minima or saddles. RPBE has no dispersion term, so can put a state that dispersion binds, as it does a large adsorbed molecule, far too high. The values on a finer k-mesh are single points on the same structures.", "search": "Paths were searched with the potential PET-MAD (PET-MAD-S 1.6, learned from r²SCAN without spin), with D3(BJ) added. From 4 choices of reacting atoms it relaxed 106 poses with the bonds half made, tried to climb from 20 of them to saddles, and drove the bonds from 10 other starts, and found 18 paths, repeats included. The choices were of these sorts: SiH₂Cl goes to the Ge adatom and H to the Ge rest atom; SiH₂Cl goes to the Ge rest atom and H to the Ge adatom. 4 of the lowest paths were then tried in DFT. The record gives one that runs downhill from the gas if there is one, and otherwise the lowest, preferring those without side reactions. Each saddle has a negative curvature in DFT, and was followed down on both sides. A lower path, or another reaction altogether, may exist. Any barrier between the gas and the path's start wasn't searched for in DFT. For the product, DFT also began from a like step's form, with this step's elements put in and relaxed on a learned potential.", "zero_point_terms": "They are harmonic, from the vibrations of 16 atoms at and around the reacting bonds, with all the others held. Each is for r²SCAN+rVV10's own states, and needn't suit a method whose value is between others.", "warnings": "The optimiser's points go through the program's interface for dynamics, which can warn of a trajectory's energy whenever the search jumps to an unrelated structure. A real change of electronic state at a given structure shows against its single point, and is then listed as a doubt."}, "known_errors": ["This sort of step missed our check against measurements. Against 3 measured activation energies of hydrides' and HCl's sticking on Si(001) and Ge(001), with zero-point terms added and the lowest of our mechanisms for each, r²SCAN+rVV10 was off by 0.33 eV on average (98% of their mean size), and too low in each. On the same structures the error was 0.26 eV (77%) in HSE06-D3(BJ), 0.21 eV (62%) in rev-vdW-DF2, 0.19 eV (57%) in RPBE. An apparent activation energy of sticking is only a rough measure of the saddle's energy from the gas.", "In 94 random steps of this kind, a second search with two to four times the tries found a path more than 0.1 eV lower, or one with no barrier, in 6, where barriers averaged 1.0 eV. Six slower ones hadn't ended, and neither search can find a mechanism that wasn't among its routes.", "On our structures, mostly of non-metals, VASP's single points repeated 133 of r²SCAN+rVV10's barriers to 0.008 eV on average (1% of their mean size), and 159 reaction energies to 0.012 eV (1%). A finer k-mesh moved such values by under 0.01 eV on average (under 1%), and by 0.17 eV at most.", "Energies are electronic ones, extrapolated to no smearing, with no zero-point, thermal or entropy terms and no spin–orbit coupling. They hold for this slab and coverage, and the slab's size wasn't varied for this case."], "reacting_bonds": {"site_and_mechanism": "SiH₂Cl goes to the Ge rest atom and H to the Ge adatom", "bonds_to_form": ["Si112–Ge3", "H114–Ge110"], "bonds_to_break": ["Si112–H114"], "bonds_free_to_break_or_stay": ["Ge110–Ge4"]}, "outcome": "One saddle was found on the path.", "values": [{"quantity": "barrier", "definition": "The energy of the saddle less that of the adsorbed complex. The path itself starts 0.06 eV above the latter, and no barrier between those two was calculated.", "eV": {"r²SCAN+rVV10": 0.67, "HSE06-D3(BJ)": 0.69, "rev-vdW-DF2": 0.72, "RPBE": 0.78, "r²SCAN+rVV10 on a finer k-mesh": 0.67}, "agreement": "The slab's 3 methods with dispersion span 0.05 eV, or 7% of r²SCAN+rVV10's value.", "zero_point_term_to_add_eV": {"r²SCAN+rVV10": -0.04}}, {"quantity": "saddle's energy from the gas", "definition": "The energy of the saddle less that of the reactants apart. It's negative where the saddle lies below the gas's level.", "eV": {"r²SCAN+rVV10": 0.33, "HSE06-D3(BJ)": 0.22, "rev-vdW-DF2": 0.41, "RPBE": 0.97, "r²SCAN+rVV10 on a finer k-mesh": 0.33}, "agreement": "The slab's 3 methods with dispersion agree on the sign, and span 0.19 eV, or 58% of r²SCAN+rVV10's value. RPBE, without dispersion, has the same sign as r²SCAN+rVV10.", "zero_point_term_to_add_eV": {"r²SCAN+rVV10": -0.02}}, {"quantity": "reverse barrier", "definition": "The energy of the saddle less that of the path's end.", "eV": {"r²SCAN+rVV10": 0.49, "HSE06-D3(BJ)": 0.54, "rev-vdW-DF2": 0.4, "RPBE": 0.3, "r²SCAN+rVV10 on a finer k-mesh": 0.49}, "agreement": "The slab's 3 methods with dispersion span 0.14 eV, or 29% of r²SCAN+rVV10's value.", "zero_point_term_to_add_eV": {"r²SCAN+rVV10": -0.01}}, {"quantity": "largest rise", "definition": "Each method's own largest rise from one state to a later one, between the reactants and the products, among the states that it calculated. In r²SCAN+rVV10 it's from the adsorbed complex to the saddle.", "eV": {"r²SCAN+rVV10": 0.67, "HSE06-D3(BJ)": 0.69, "rev-vdW-DF2": 0.72, "RPBE": 0.97, "r²SCAN+rVV10 on a finer k-mesh": 0.67}, "agreement": "The slab's 3 methods with dispersion span 0.05 eV, or 7% of r²SCAN+rVV10's value.", "zero_point_term_to_add_eV": {"r²SCAN+rVV10": -0.04}}, {"quantity": "adsorption energy", "definition": "The energy of the adsorbed complex less that of the reactants apart. It's negative where the gas binds, before it reacts. Only places near the reacting sites were searched.", "eV": {"r²SCAN+rVV10": -0.34, "HSE06-D3(BJ)": -0.47, "rev-vdW-DF2": -0.31, "RPBE": 0.19, "r²SCAN+rVV10 on a finer k-mesh": -0.34}, "agreement": "The slab's 3 methods with dispersion agree on the sign, and span 0.16 eV, or 47% of r²SCAN+rVV10's value. RPBE, without dispersion, has the opposite sign to r²SCAN+rVV10.", "zero_point_term_to_add_eV": {"r²SCAN+rVV10": 0.02}}, {"quantity": "reaction energy", "definition": "The energy of the path's end less that of the reactants apart. It's negative where the step releases energy. The product is the minimum in which this path ends, and may not be the lowest.", "eV": {"r²SCAN+rVV10": -0.16, "HSE06-D3(BJ)": -0.32, "rev-vdW-DF2": 0.0, "RPBE": 0.67, "r²SCAN+rVV10 on a finer k-mesh": -0.16}, "agreement": "The slab's 3 methods with dispersion span 0.32 eV, or 200% of r²SCAN+rVV10's value. RPBE, without dispersion, has the opposite sign to r²SCAN+rVV10.", "zero_point_term_to_add_eV": {"r²SCAN+rVV10": -0.01}}, {"quantity": "reaction energy to the lowest product found", "definition": "The same equation's energy, to the lowest product found, which DFT relaxed from a form that this or a like step had reached. This case's series take this value. Its route or site, before it relaxed: SiH₂Cl goes to the Ge rest atom and H to the Ge adatom. In it Ge3 is bonded to Si112, Ge15, Ge17 and Ge14; Ge4 is bonded to Ge16, Ge13, Ge18 and Ge110; Ge110 is bonded to H114, Ge2, Ge6, Ge4 and Ge16; Si112 is bonded to H115, H116, Cl113 and Ge3; H114 is bonded to Ge110.", "eV": {"r²SCAN+rVV10": -0.98, "HSE06-D3(BJ)": -1.22, "rev-vdW-DF2": -0.65, "RPBE": -0.2, "r²SCAN+rVV10 on a finer k-mesh": -0.99}, "agreement": "The slab's 3 methods with dispersion agree on the sign, and span 0.57 eV, or 58% of r²SCAN+rVV10's value. RPBE, without dispersion, has the same sign as r²SCAN+rVV10."}], "rate_constants": {"about": "log₁₀ of rates in s⁻¹ over one saddle at one site, by harmonic transition-state theory. Each takes its method's energies, and r²SCAN+rVV10's quantum vibrations of the atoms that the zero-point terms cover, with those under 50 cm⁻¹ raised to that. The spread is that of the methods with dispersion. It isn't the whole error, since tunnelling, other paths, anharmonic motion and the other atoms' entropy are left out. None is given where a barrier is too low for the theory, or from a molecule that the method binds by under 3kT. They haven't been checked against measurements, and aren't rates of growth or etching.", "tables": [{"of": "From the gas over the saddle. It's for a free site and an ideal gas at 1 Torr, and holds while adsorbed molecules mostly desorb again. None is given where they would mostly fill the site.", "rates": [{"celsius": 300, "log10_per_second": {"r²SCAN+rVV10": -1.8, "HSE06-D3(BJ)": -0.7, "rev-vdW-DF2": -2.4, "RPBE": -7.4}, "spread_in_decades": 1.7}, {"celsius": 400, "log10_per_second": {"r²SCAN+rVV10": -1.3, "HSE06-D3(BJ)": -0.4, "rev-vdW-DF2": -1.8, "RPBE": -6.0}, "spread_in_decades": 1.4}, {"celsius": 500, "log10_per_second": {"r²SCAN+rVV10": -0.9, "HSE06-D3(BJ)": -0.1, "rev-vdW-DF2": -1.4, "RPBE": -5.0}, "spread_in_decades": 1.3}]}, {"of": "From the adsorbed complex over the saddle. The molecule can desorb instead, so this doesn't rank gases by how readily they react.", "rates": [{"celsius": 300, "log10_per_second": {"r²SCAN+rVV10": 5.4, "HSE06-D3(BJ)": 5.3, "rev-vdW-DF2": 5.0, "RPBE": null}, "spread_in_decades": 0.4}, {"celsius": 400, "log10_per_second": {"r²SCAN+rVV10": 6.2, "HSE06-D3(BJ)": 6.1, "rev-vdW-DF2": 5.9, "RPBE": null}, "spread_in_decades": 0.3}, {"celsius": 500, "log10_per_second": {"r²SCAN+rVV10": 6.8, "HSE06-D3(BJ)": 6.7, "rev-vdW-DF2": 6.5, "RPBE": null}, "spread_in_decades": 0.3}]}, {"of": "Backwards from the path's end over the saddle.", "rates": [{"celsius": 300, "log10_per_second": {"r²SCAN+rVV10": 8.0, "HSE06-D3(BJ)": 7.6, "rev-vdW-DF2": 8.7, "RPBE": 9.7}, "spread_in_decades": 1.1}, {"celsius": 400, "log10_per_second": {"r²SCAN+rVV10": 8.6, "HSE06-D3(BJ)": 8.3, "rev-vdW-DF2": 9.3, "RPBE": 10.0}, "spread_in_decades": 1.0}, {"celsius": 500, "log10_per_second": {"r²SCAN+rVV10": 9.1, "HSE06-D3(BJ)": 8.8, "rev-vdW-DF2": 9.6, "RPBE": 10.3}, "spread_in_decades": 0.8}]}]}, "notes": ["HSE06-D3(BJ)'s values are less sure, since the program warned of the saddle (dispersion reference change)."], "states": {"about": "All of these are r²SCAN+rVV10's, unless a key names another method. An atom's number is its place in the cell, and a bonded neighbour is any atom within about 1.3 times the sum of the covalent radii, which at a saddle can be a mere contact. Energies count from the surface before the step, with any arriving gas far away. An imaginary wavenumber is from DFT's curvature along a direction that the optimiser's model gave, so its size is a lower limit. Stiff vibrations are the harmonic ones above 1300 cm⁻¹, of the atoms around the reacting bonds alone. Bader's charges are left out where their basins were doubtful, and on a slab with covalent bonds between like atoms, where their signs can mislead. Löwdin's are on another scale, and are too positive by the electrons that their orbitals miss, as their mean shows. A slab's gap and edges are those of the whole thin slab at its k-points, surface states and underside included, so they aren't the material's own. Those points omit Γ, so they can overstate even the slab's gap, and serve only to compare states. Where a molecule has no bound empty level, its LUMO is a state of its box. The dipole is the whole cell's, and is positive where its positive end is on top.", "in_order": [{"state": "the surface before the step", "is": "a minimum", "lengths_Å": {"Ge110–Ge4": 2.63}, "bonded_neighbours_Å": {"Ge3": "Ge14 2.48, Ge17 2.48, Ge15 2.48", "Ge4": "Ge16 2.49, Ge13 2.50, Ge18 2.50, Ge110 2.63", "Ge110": "Ge16 2.59, Ge2 2.62, Ge4 2.63, Ge6 2.63"}, "loewdin_charges_e": {"Ge3": -0.09, "Ge4": 0.03, "Ge110": 0.11, "mean of all atoms": 0.03}, "gap_eV": {"r²SCAN+rVV10": 0.6, "HSE06-D3(BJ)": 0.87}, "band_edges_from_the_vacuum_eV": {"r²SCAN+rVV10": {"highest_filled": -4.81, "lowest_empty": -4.21}, "HSE06-D3(BJ)": {"highest_filled": -4.88, "lowest_empty": -4.01}}, "dipole_e_Å": -0.26}, {"state": "the arriving gas", "is": "a molecule of SiH₃Cl", "lengths_Å": {"Si112–H114": 1.48}, "stiff_vibrations_per_cm": [2246, 2255, 2256], "bonded_neighbours_Å": {"Si112": "H115 1.48, H114 1.48, H116 1.48, Cl113 2.05", "H114": "Si112 1.48"}, "loewdin_charges_e": {"Si112": 0.8, "H114": -0.08, "mean of all atoms": 0.06}, "homo_lumo_gap_eV": {"r²SCAN+rVV10": 7.31, "HSE06-D3(BJ)": 7.88}}, {"state": "the adsorbed complex", "is": "a minimum off the path, the lowest that was found with the gas whole, which may lie at another site", "energy_eV": -0.34, "lengths_Å": {"Si112–H114": 1.48, "Cl113–Ge10": 3.71, "Cl113–Ge12": 3.79}, "stiff_vibrations_per_cm": [2238, 2254, 2254], "bonded_neighbours_Å": {"Ge10": "Ge19 2.49, Ge24 2.50, Ge22 2.50, Ge111 2.63", "Ge12": "Ge23 2.49, Ge22 2.50, Ge14 2.50, Ge109 2.62", "Si112": "H115 1.48, H114 1.48, H116 1.48, Cl113 2.06", "Cl113": "Si112 2.06", "H114": "Si112 1.48"}, "loewdin_charges_e": {"Ge10": 0.03, "Ge12": 0.03, "Si112": 0.78, "Cl113": -0.25, "H114": -0.09, "mean of all atoms": 0.03}, "gap_eV": {"r²SCAN+rVV10": 0.6, "HSE06-D3(BJ)": 0.87}, "dipole_e_Å": -0.14}, {"state": "the path's start", "is": "a minimum", "energy_eV": -0.28, "lengths_Å": {"Si112–Ge3": 3.44, "H114–Ge110": 3.23, "Si112–H114": 1.48, "Ge110–Ge4": 2.63}}, {"state": "the saddle", "is": "a saddle", "energy_eV": 0.33, "lengths_Å": {"Si112–Ge3": 2.49, "H114–Ge110": 1.82, "Si112–H114": 1.66, "Ge110–Ge4": 3.24}, "angles_deg": {"H114–Si112–Ge3": 70, "Si112–H114–Ge110": 140, "Ge4–Ge110–H114": 155}, "imaginary_wavenumber_per_cm": 81, "stiff_vibrations_per_cm": [1301, 2150, 2207], "bonded_neighbours_Å": {"Ge3": "Ge14 2.44, Ge17 2.44, Ge15 2.44, Si112 2.49", "Ge4": "Ge16 2.49, Ge13 2.51, Ge18 2.51", "Ge110": "H114 1.82, Ge2 2.60, Ge6 2.65, Ge16 2.75", "Si112": "H116 1.48, H115 1.49, H114 1.66, Cl113 2.17, Ge3 2.49", "H114": "Si112 1.66, Ge110 1.82"}, "loewdin_charges_e": {"Ge3": -0.05, "Ge4": -0.08, "Ge110": 0.21, "Si112": 0.65, "H114": -0.12, "mean of all atoms": 0.03}, "gap_eV": {"r²SCAN+rVV10": 0.49, "HSE06-D3(BJ)": 0.74}, "dipole_e_Å": -0.57}, {"state": "the path's end", "is": "a minimum", "energy_eV": -0.16, "lengths_Å": {"Si112–Ge3": 2.38, "H114–Ge110": 1.6, "Si112–H114": 2.54, "Ge110–Ge4": 3.59}, "stiff_vibrations_per_cm": [1783, 2185, 2212], "bonded_neighbours_Å": {"Ge3": "Si112 2.38, Ge15 2.43, Ge14 2.44, Ge17 2.44", "Ge4": "Ge13 2.50, Ge18 2.50, Ge16 2.51", "Ge110": "H114 1.60, Ge2 2.59, Ge6 2.61, Ge16 2.80", "Si112": "H116 1.48, H115 1.49, Cl113 2.07, Ge3 2.38", "H114": "Ge110 1.60"}, "loewdin_charges_e": {"Ge3": -0.03, "Ge4": -0.09, "Ge110": 0.12, "Si112": 0.64, "H114": -0.1, "mean of all atoms": 0.03}, "gap_eV": {"r²SCAN+rVV10": 0.42, "HSE06-D3(BJ)": 0.67}, "dipole_e_Å": -0.39}]}, "structures": {"about": "Positions in Å of the reacting groups and the atoms that hold them, with the vacuum along +z. The slab is periodic in its plane, so two bonded atoms may be printed a cell apart. The minima and saddles are r²SCAN+rVV10's.", "the path's start": "Ge2 9.29 0.10 18.04; Ge3 5.76 2.01 18.72; Ge4 12.60 2.01 18.02; Ge6 9.28 3.92 18.03; Ge13 13.76 -0.14 17.50; Ge14 6.85 0.14 17.50; Ge15 3.61 2.01 17.49; Ge16 10.39 2.02 16.87; Ge17 6.84 3.87 17.49; Ge18 13.77 4.15 17.50; Ge110 10.40 2.01 19.46; Si112 7.02 3.31 21.65; Cl113 8.01 4.16 23.25; H114 7.74 2.07 21.29; H115 5.63 3.02 22.07; H116 7.05 4.29 20.55", "the saddle": "Ge2 9.30 0.07 18.00; Ge3 5.81 2.00 18.30; Ge4 12.71 2.00 18.44; Ge6 9.30 3.95 18.00; Ge13 13.77 -0.07 17.50; Ge14 6.90 0.03 17.37; Ge15 3.52 2.01 17.47; Ge16 10.61 2.01 17.10; Ge17 6.90 3.97 17.37; Ge18 13.77 4.07 17.51; Ge110 9.73 1.97 19.71; Si112 6.60 2.10 20.67; Cl113 8.02 1.36 22.13; H114 7.91 2.00 19.65; H115 5.44 1.40 21.28; H116 6.54 3.57 20.91", "the path's end": "Ge2 9.32 0.04 18.06; Ge3 5.80 2.01 18.16; Ge4 12.81 2.00 18.51; Ge6 9.32 3.98 18.06; Ge13 13.80 -0.05 17.48; Ge14 6.93 -0.02 17.40; Ge15 3.50 2.01 17.36; Ge16 10.66 2.01 17.23; Ge17 6.93 4.03 17.39; Ge18 13.80 4.06 17.48; Ge110 9.45 2.01 19.75; Si112 5.51 2.01 20.52; Cl113 6.26 0.28 21.36; H114 7.86 2.02 19.55; H115 4.06 2.04 20.85; H116 6.18 3.17 21.17"}, "run_times": ["relaxations with the learned potential PET-MAD and D3(BJ) (111 atoms): 57 s on 8 vCPUs (AMD EPYC).", "search for the step's paths with the learned potential PET-MAD and D3(BJ) (116 atoms): 1,478 s on 16 vCPUs (AMD EPYC).", "r²SCAN+rVV10 relaxation in our DFT code, with the learned potential PET-MAD choosing the steps, 7 runs (111 to 116 atoms): 97 to 578 s each on 16 vCPUs (AMD EPYC, AMD EPYC 9755, Intel Xeon).", "r²SCAN+rVV10 single point in our DFT code, with a search for lower electronic states, 10 runs (111 to 116 atoms): 331 to 1,771 s each on 16 vCPUs (AMD EPYC, AMD EPYC 9755, Intel Xeon).", "r²SCAN+rVV10 relaxation of a molecule in our DFT code, with the learned potential PET-MAD choosing the steps (5 atoms): 15 s on 8 vCPUs (AMD EPYC).", "r²SCAN+rVV10 single point of a molecule in our DFT code, with a search for lower electronic states, 2 runs (5 atoms): 17 to 23 s each on 8 vCPUs (AMD EPYC).", "r²SCAN+rVV10 search for saddles and their ends in our DFT code, with the learned potential PET-MAD choosing the steps (116 atoms): 7,543 s on 16 vCPUs (Intel Xeon).", "rev-vdW-DF2 single point in our DFT code, with a search for lower electronic states, 2 runs (111 to 116 atoms): 614 to 1,041 s each on 16 vCPUs (AMD EPYC 9755, Intel Xeon).", "RPBE single point in our DFT code, with a search for lower electronic states, 2 runs (111 to 116 atoms): 260 to 661 s each on 16 vCPUs (AMD EPYC, AMD EPYC 9755).", "HSE06-D3(BJ) single point in our DFT code, with a search for lower electronic states (116 atoms): 39 s on one H100.", "r²SCAN+rVV10 single point in our DFT code, with a search for lower electronic states, 2 runs (111 to 116 atoms): 587 to 784 s each on 60 vCPUs (AMD EPYC).", "rev-vdW-DF2 single point of a molecule in our DFT code, with a search for lower electronic states (5 atoms): 19 s on 8 vCPUs (AMD EPYC).", "RPBE single point of a molecule in our DFT code, with a search for lower electronic states (5 atoms): 10 s on 8 vCPUs (AMD EPYC).", "HSE06-D3(BJ) single point of a molecule in our DFT code, with a search for lower electronic states (5 atoms): 18 s on 8 vCPUs (AMD EPYC).", "HSE06-D3(BJ) single point in our DFT code, with a search for lower electronic states (111 atoms): 1,882 s on 32 vCPUs (Intel Xeon).", "rev-vdW-DF2 single points on 3 structures in our DFT code, with a search for lower electronic states (116 atoms): 1,538 s on 16 vCPUs (Intel Xeon).", "RPBE single points on 3 structures in our DFT code, with a search for lower electronic states (116 atoms): 1,713 s on 16 vCPUs (Intel Xeon).", "HSE06-D3(BJ) single points on 3 structures in our DFT code, with a search for lower electronic states (116 atoms): 117 s on one H100.", "r²SCAN+rVV10 single points on 3 structures in our DFT code, with a search for lower electronic states (116 atoms): 2,156 s on 60 vCPUs (Intel Xeon).", "r²SCAN+rVV10 force constants by finite differences in our DFT code, 4 runs (111 to 116 atoms): 2,016 to 4,924 s each on 16 vCPUs (AMD EPYC, Intel Xeon).", "r²SCAN+rVV10 force constants by finite differences in our DFT code (5 atoms): 81 s on 8 vCPUs (AMD EPYC).", "search for the lowest product with the learned potential PET-MAD and D3(BJ) (116 atoms): 376 s on 16 vCPUs (AMD EPYC)."]}